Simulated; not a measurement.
{"formula": "Rh3ZnAl2", "space_group": "P4/mmm", "property": "plasma frequency and Fermi velocity", "method": {"name": "r²SCAN", "program": "The DFT code and BoltzTraP2 26.3.1", "known_error": "In our tests on 28 metals, its plasma frequencies missed the measured ones by 13% in the median and were mostly too high, most of all in the magnets Fe and FeSn, at 1.7 and 2.6 times the measured."}, "notes": ["BoltzTraP2 interpolated the bands from 234 irreducible k-points. The sums over the Fermi surface are at 300 K, without spin–orbit coupling. The plasma frequency is Drude's, unscreened. All electrons are taken to have one mean free path λ, which isn't calculated. Correlations that make electrons heavier are left out."], "values": {"plasma_frequency_eV": 4.98, "rms_fermi_velocity_1e5_m_per_s": 7.74, "resistivity_times_mean_free_path_1e-16_ohm_m2": 16.8, "lowest_plasma_frequency_eV": 4.29, "highest_plasma_frequency_eV": 5.3, "resistivity_times_mean_free_path_along_best_axis_1e-16_ohm_m2": 14.9, "resistivity_times_mean_free_path_along_worst_axis_1e-16_ohm_m2": 22.9}, "structure": {"cell": {"a": 2.975, "c": 8.951}, "sites": [["Rh", "1a", 0, 0, 0], ["Rh", "2g", 0, 0, 0.3285], ["Zn", "1d", 0.5, 0.5, 0.5], ["Al", "2h", 0.5, 0.5, 0.1696]], "relaxed_in": "r²SCAN", "starting_structure": "a calculated one from the Open Quantum Materials Database"}, "ground_state": {"method": "r²SCAN", "program": "dft", "energy_above_hull_meV_per_atom": 0, "magnetic_order": "none"}, "notes_on_the_results": {"notes": ["The plasma frequency is 5.30 eV in the ab plane and 4.29 along c, with a root mean square of 4.98. On their own k-mesh, these sums have 0.21 states per eV and atom at the Fermi level.", "The resistivity times λ is 14.9 × 10⁻¹⁶ Ω m² in the ab plane and 22.9 along c, with a harmonic mean of 16.8."]}, "run_times": {"this_property": ["r²SCAN single point with band energies, 3 runs (6 atoms, 588 k-points): from 11 s (bands at 105 k-points) to 14 s (bands at 320 k-points) on 4 vCPUs (AMD EPYC), summing to 37 s.", "BoltzTraP2, band interpolation and Boltzmann transport, 2 runs (6 atoms, 8 bands): 18 s (105 irreducible k-points) and 18 s (234 irreducible k-points) on 4 vCPUs (AMD EPYC).", "Together these used 4.9 vCPU-minutes."]}}